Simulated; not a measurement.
{"formula": "RbEuPS4", "space_group": "P2_1/m", "property": "Bader charges", "method": {"name": "r²SCAN+rVV10, with Bader's analysis of the density", "program": "our DFT code", "known_error": "In our tests on over 100 crystals, our DFT code's and VASP's mean charges of an element differed by 0.01 e in the median, and by about 0.3 e at most, in perchlorates, where our DFT code's match a calculation with all the electrons."}, "notes": ["A Bader charge is not an oxidation state: in a salt it's usually smaller, and in an alloy it also counts how the atoms share the space.", "Our own script averages the atoms' charges, and gives any maximum of the density on a bond between two like atoms of a non-metal or metalloid to those atoms.", "The remaining notes are on the crystal's structure and ground state.", "r²SCAN can make the volume of a compound of divalent Eu 5% too small.", "r²SCAN puts europium's filled 4f states too high, so the real gap may be much wider than r²SCAN's.", "r²SCAN+rVV10 can choose the wrong magnetic order, or give one to a crystal that really has none."], "caution": "The crystal's structure or ground state is in some doubt; see the notes after the results.", "structure": {"cell": {"a": 6.363, "b": 6.645, "c": 9.046, "beta": 108.97}, "sites": [["Rb", "2e", 0.1976, 0.25, 0.4211], ["Eu", "2e", 0.281, 0.25, 0.9618], ["P", "2e", 0.6898, 0.25, 0.805], ["S", "2e", 0.8612, 0.25, 0.041], ["S", "2e", 0.8964, 0.25, 0.6746], ["S", "4f", 0.5127, 0.5026, 0.2398]], "relaxed_in": "r²SCAN+rVV10", "starting_structure": "a calculated one from the Open Quantum Materials Database"}, "values": {"mean_charges_e": {"Rb": 0.84, "Eu": 1.52, "P": 1.58, "S": -0.99}, "mean_basin_volumes_Å3": {"Rb": 27.9, "Eu": 19.9, "P": 9.9, "S": 30.8}}, "ground_state": {"method": "r²SCAN+rVV10", "program": "our DFT code", "energy_above_hull_meV_per_atom": 0, "magnetic_order": "ferromagnetic", "kind_of_order_is_decided_in_this_method": false}, "notes_on_the_results": {"notes": ["The remaining notes are on the crystal's structure and ground state.", "The magnetic order is undecided, since the lowest states are too close to rank with confidence."]}, "run_times": {"this_property": ["Our DFT code, r²SCAN+rVV10 single point with Bader charges (14 atoms, 120 k-points, spin-polarised): 40 s on 16 vCPUs (Intel Xeon)."]}}